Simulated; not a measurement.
{"formula": "Tl2BaCdF6", "space_group": "P2_1/c", "property": "Bader charges", "method": {"name": "r²SCAN, with Bader's analysis of the density", "program": "our DFT code", "known_error": "In our tests on over 100 crystals, our DFT code's and VASP's mean charges of an element differed by 0.01 e in the median, and by about 0.3 e at most, in perchlorates, where our DFT code's match a calculation with all the electrons."}, "notes": ["A Bader charge is not an oxidation state: in a salt it's usually smaller, and in an alloy it also counts how the atoms share the space.", "Our own script averages the atoms' charges, and gives any maximum of the density on a bond between two like atoms of a non-metal or metalloid to those atoms.", "The values leave out spin–orbit coupling.", "The remaining notes are on the crystal's structure and ground state.", "Without spin–orbit coupling, the gap in r²SCAN of a halide of Tl or Pb is typically about 10% too narrow.", "With spin–orbit coupling a gap in r²SCAN is usually too narrow, so it needn't be nearer the real one than the gap without."], "structure": {"cell": {"a": 6.193, "b": 6.889, "c": 11.156, "beta": 123.83}, "sites": [["Tl", "4e", 0.2163, 0.0451, 0.7282], ["Ba", "2a", 0, 0, 0], ["Cd", "2d", 0.5, 0, 0.5], ["F", "4e", 0.1698, 0.1661, 0.4817], ["F", "4e", 0.2405, 0.7415, 0.4359], ["F", "4e", 0.356, 0.0553, 0.2692]], "relaxed_in": "r²SCAN", "starting_structure": "a calculated one from the Alexandria database"}, "values": {"mean_charges_e": {"Tl": 0.85, "Ba": 1.71, "Cd": 1.49, "F": -0.82}, "mean_basin_volumes_Å3": {"Tl": 30.3, "Ba": 25.1, "Cd": 14.3, "F": 16.3}}, "ground_state": {"method": "r²SCAN", "program": "our DFT code", "energy_above_hull_meV_per_atom": 67, "magnetic_order": "none"}, "run_times": {"this_property": ["Our DFT code, r²SCAN single point with Bader charges (20 atoms, 96 k-points): 21 s on 16 vCPUs (Intel Xeon)."]}}